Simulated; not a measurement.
{"formula": "Sr2NiP2", "space_group": "C2/m", "property": "orbital make-up of the electronic states", "method": {"name": "r²SCAN, with Löwdin's projections of the states", "program": "our DFT code", "known_error": "In our tests on 61 crystals, our DFT code and VASP agreed within 0.05 eV on a centre and 1 point on a share nine times in ten, but another choice of orbitals often changes a share by 10 to 60% of itself, and typically moves a centre by 0.1 eV, or by 0.3 for an early metal's d and 0.7 for a metal's p."}, "notes": ["Our DFT code projects the states on free atoms' orbitals, made orthogonal by Löwdin's method, and our own script averages over energy, so counts and shares are approximate.", "A shell's centre is the mean energy of the middle 80% of its filled states, over all its element's atoms, and its marks are the means around their 10% and 90% points. Its count includes its share of the bonds, so a formally empty shell has one too.", "Energies are from the Fermi level, and states are counted down to −12 eV, or −17 for P 3p. A shell may have gaps between its marks, so its centre is a mean and needn't be a level. Weight in a distant band can pull a mark far out, and the centre too.", "Densities of states are of both spins, and are converged to about 5%, except beside narrow peaks and in dips. Those at the Fermi level are averaged over about 0.1 eV, so beside a steep edge they take in its tail.", "The rest of the states lies in shells that aren't named, such as most elements' outer s, or in no orbital, as between the atoms. Most metals' empty p shells aren't projected on, so their neighbours' counts and shares take in part of that weight.", "The empty d shell of Sr is projected on for the shares, and not for the counts.", "The d shell of Sr is wide enough to take in part of the neighbours' states, so its weight at the Fermi level can be too high."], "structure": {"cell": {"a": 11.196, "b": 3.943, "c": 10.629, "beta": 107.84}, "sites": [["Sr", "4i", 0.0887, 0, 0.4019], ["Sr", "4i", 0.3027, 0, 0.8627], ["Ni", "4i", 0.43, 0, 0.1757], ["P", "4i", 0.0374, 0, 0.9089], ["P", "4i", 0.3516, 0, 0.345]], "relaxed_in": "r²SCAN", "starting_structure": "a calculated one from the Alexandria database"}, "values": {"filled_shells": {"Ni 3d": {"electrons_per_atom": 9.0, "centre_eV": -1.7, "lower_mark_eV": -3.2, "upper_mark_eV": -0.6}, "P 3p": {"electrons_per_atom": 4.4, "centre_eV": -2.65, "lower_mark_eV": -4.7, "upper_mark_eV": -0.7}}, "states_at_the_fermi_level_per_eV_per_atom": 0.41, "mean_states_per_eV_per_atom_in_ranges_from_the_fermi_level": {"−1.5 to 0 eV": 0.95, "−0.3 to 0 eV": 0.53, "0 to 0.3 eV": 0.3, "0 to 1.5 eV": 0.28}, "shares_at_the_fermi_level_percent": {"Ni 3d": 43, "P 3p": 33, "Sr 4d": 19, "the rest": 6}, "states_at_the_fermi_level_per_eV_per_atom_of_its_element": {"Sr 4d": 0.19, "Ni 3d": 0.87, "P 3p": 0.34}}, "ground_state": {"method": "r²SCAN", "program": "our DFT code", "energy_above_hull_meV_per_atom": 68, "magnetic_order": "none"}, "notes_on_the_results": {"notes": ["Within 1.5 eV of the Fermi level the density of states, per eV and atom and averaged over about 0.1 eV, is highest (2.17) at the lower end of that range. Within 1.5 eV of the Fermi level it is lowest (0.10) at +0.75 eV."]}, "run_times": {"this_property": ["Our DFT code, r²SCAN single point with density of states, 2 runs (10 atoms, 10×10×10 k-mesh, 18×18×18 k-mesh for the density of states): 1.9 to 2.0 min each on 16 vCPUs (AMD EPYC).", "Of these, the runs added for the analysis of the shells (methods run: r²SCAN) used 31 vCPU-minutes.", "Of these, the runs added for the analysis of the Fermi level (methods run: r²SCAN) used 33 vCPU-minutes.", "A calculation may also rest on runs that weren't added for it."]}}